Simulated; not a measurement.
{"formula": "TaV3Ga2C2", "space_group": "P3m1", "property": "orbital make-up of the electronic states", "method": {"name": "r²SCAN, with Löwdin's projections of the states", "program": "our DFT code", "known_error": "In our tests on 61 crystals, our DFT code and VASP agreed within 0.05 eV on a centre and 1 point on a share nine times in ten, but another choice of orbitals often changes a share by 10 to 60% of itself, and typically moves a centre by 0.1 eV, or by 0.3 for an early metal's d and 0.7 for a metal's p."}, "notes": ["Our DFT code projects the states on free atoms' orbitals, made orthogonal by Löwdin's method, and our own script averages over energy, so counts and shares are approximate.", "A shell's centre is the mean energy of the middle 80% of its filled states, over all its element's atoms, and its marks are the means around their 10% and 90% points. Its count includes its share of the bonds, so a formally empty shell has one too.", "Energies are from the Fermi level, and states are counted down to −17 eV. A shell may have gaps between its marks, so its centre is a mean and needn't be a level. Weight in a distant band can pull a mark far out, and the centre too.", "Densities of states are of both spins, and are converged to about 5%, except beside narrow peaks and in dips. Those at the Fermi level are averaged over about 0.1 eV, so beside a steep edge they take in its tail.", "The rest of the states lies in shells that aren't named, such as most elements' outer s, or in no orbital, as between the atoms. Most metals' empty p shells aren't projected on, so their neighbours' counts and shares take in part of that weight.", "These states are calculated without spin–orbit coupling, which would split Ta 5d."], "caution": "The crystal's structure or ground state is in some doubt; see the notes after the results.", "structure": {"cell": {"a": 2.979, "c": 12.955}, "sites": [["Ta", "1a", 0, 0, 0], ["V", "1a", 0, 0, 0.3316], ["V", "1b", "1/3", "2/3", 0.4969], ["V", "1b", "1/3", "2/3", 0.8177], ["Ga", "1a", 0, 0, 0.6572], ["Ga", "1b", "1/3", "2/3", 0.1724], ["C", "1c", "2/3", "1/3", 0.4143], ["C", "1c", "2/3", "1/3", 0.8985]], "relaxed_in": "r²SCAN", "starting_structure": "a calculated one, made by putting other elements into a structure from the Materials Project or the Crystallography Open Database and relaxing it with the learned potential PET-OMat"}, "values": {"filled_shells": {"Ta 5d": {"electrons_per_atom": 4.0, "centre_eV": -3.59, "lower_mark_eV": null, "upper_mark_eV": -0.9}, "V 3d": {"electrons_per_atom": 3.9, "centre_eV": -2.64, "lower_mark_eV": -6.5, "upper_mark_eV": -0.4}, "Ga 4s": {"electrons_per_atom": 1.2, "centre_eV": -6.62, "lower_mark_eV": -9.5, "upper_mark_eV": -3.2}, "Ga 4p": {"electrons_per_atom": 2.3, "centre_eV": -3.45, "lower_mark_eV": null, "upper_mark_eV": -1.4}, "C 2p": {"electrons_per_atom": 3.3, "centre_eV": -4.78, "lower_mark_eV": -6.4, "upper_mark_eV": -3.4}}, "states_at_the_fermi_level_per_eV_per_atom": 0.52, "mean_states_per_eV_per_atom_in_ranges_from_the_fermi_level": {"−1.5 to 0 eV": 0.41, "−0.3 to 0 eV": 0.55, "0 to 0.3 eV": 0.49, "0 to 1.5 eV": 0.78}, "shares_at_the_fermi_level_percent": {"V 3d": 76, "Ta 5d": 12, "Ga 4p": 7, "C 2p": 3, "the rest": 2}, "states_at_the_fermi_level_per_eV_per_atom_of_its_element": {"Ta 5d": 0.48, "V 3d": 1.06, "Ga 4s": 0.004, "Ga 4p": 0.15, "C 2p": 0.053}}, "ground_state": {"method": "r²SCAN", "program": "our DFT code", "energy_above_hull_meV_per_atom": 19, "magnetic_order": "ferromagnetic", "kind_of_order_is_decided_in_this_method": false}, "notes_on_the_results": {"notes": ["Part of Ta 5d lies far down, among the s bands, which pull its lower mark down to −8.7 eV, so that isn't given as a value.", "Part of Ga 4p lies far down, among the s bands, which pull its lower mark down to −8.1 eV, so that isn't given as a value.", "Within 1.5 eV of the Fermi level the density of states, per eV and atom and averaged over about 0.1 eV, is highest (1.43) at the upper end of that range. Within 1.5 eV of the Fermi level it is lowest (0.25) at −0.65 eV.", "The remaining notes are on the crystal's structure and ground state.", "The magnetic order is undecided, since the lowest states are too close to rank with confidence. DFT often gives a metal weak moments that the real one lacks, so this one's may not be real."]}, "run_times": {"this_property": ["Our DFT code, r²SCAN single point with density of states, 2 runs (8 atoms, 3,125-point k-mesh for the density of states, spin-polarised): 55 s (588 k-points) and 1.7 min (2,205 k-points) on 16 vCPUs (AMD EPYC)."]}}